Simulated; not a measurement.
{"formula": "V4SiSe8", "space_group": "F-43m", "property": "a calculation that gave no result", "of": {"calculation": "the vibrations' shifts with pressure"}, "method": {"name": "the vibrations' shifts with pressure, for the crystal as relaxed in r²SCAN", "program": "dft"}, "notes": ["The remaining notes are on the crystal's structure and ground state.", "r²SCAN can give a metal moments that are too large, or that the real one lacks, and can choose the wrong order."], "caution": "The crystal's structure or ground state is in some doubt; see the notes after the results.", "structure": {"cell": {"a": 10.255}, "sites": [["V", "16e", 0.3931, 0.3931, 0.3931], ["Si", "4a", 0, 0, 0], ["Se", "16e", 0.1318, 0.1318, 0.1318], ["Se", "16e", 0.6286, 0.6286, 0.6286]], "relaxed_in": "r²SCAN", "starting_structure": "a calculated one, made by putting other elements into a structure from the Materials Project or the Crystallography Open Database and relaxing it with the learned potential PET-OMat"}, "ground_state": {"method": "r²SCAN", "program": "dft", "energy_above_hull_meV_per_atom": 40, "magnetic_order": "antiferromagnetic"}, "notes_on_the_results": {"notes": ["It was stopped before it finished.", "The remaining notes are on the crystal's structure and ground state.", "In its magnetic order, a distortion strains the crystal by up to 1.0% and shifts atoms by up to 0.04 Å, which is averaged out in the structure that is given.", "The ground state's bands, in r²SCAN, touch or overlap only slightly, and that functional can close a real gap."]}, "run_times": {"this_calculation": ["r²SCAN relaxation in a fixed cell, 7 runs (26 atoms, 245 k-points, spin-polarised): from 70 s (1 step) to 4.5 min (6 steps) on 16 vCPUs (AMD EPYC), summing to 16 min.", "r²SCAN finite-difference Γ-point phonons with their ground state, unfinished (26 atoms, 245 k-points, spin-polarised): 5.0 h on 16 vCPUs (Intel Xeon).", "Together these used 84 vCPU-hours."]}}